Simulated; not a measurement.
{"formula": "Na3MnCl6", "space_group": "P2_1/c", "property": "Bader charges", "method": {"name": "r²SCAN+U (U = 1.7 eV on Mn), with Bader's analysis of the density", "program": "our DFT code", "known_error": "In our tests on over 100 crystals, our DFT code's and VASP's mean charges of an element differed by 0.01 e in the median, and by about 0.3 e at most, in perchlorates, where our DFT code's match a calculation with all the electrons."}, "notes": ["Sites are numbered by element in the order of the structure's list, and are given only where an element's atoms differ by 0.05 e or more.", "A Bader charge is not an oxidation state: in a salt it's usually smaller, and in an alloy it also counts how the atoms share the space.", "Our own script averages the atoms' charges, and gives any maximum of the density on a bond between two like atoms of a non-metal or metalloid to those atoms.", "The remaining notes are on the crystal's structure and ground state.", "In our tests on five chlorides and bromides, the gap in r²SCAN with a U was up to 1.5 eV too narrow.", "r²SCAN+U can choose the wrong magnetic order, or give one to a crystal that really has none."], "caution": "The crystal's structure or ground state is in some doubt; see the notes after the results.", "values": {"mean_charges_e": {"Na": 0.89, "Mn": 1.63, "Cl": -0.72}, "charges_of_unlike_sites_e": {"Cl1": -0.68, "Cl2": -0.81, "Cl3": -0.67}, "mean_basin_volumes_Å3": {"Na": 9.6, "Mn": 9.6, "Cl": 31.6}}, "structure": {"cell": {"a": 6.559, "b": 7.207, "c": 11.36, "beta": 121.95}, "sites": [["Na", "2a", 0, 0, 0], ["Na", "4e", 0.1956, 0.0878, 0.7382], ["Mn", "2d", 0.5, 0, 0.5], ["Cl", "4e", 0.1625, 0.1679, 0.4529], ["Cl", "4e", 0.2406, 0.7002, 0.4144], ["Cl", "4e", 0.4147, 0.0587, 0.2765]], "relaxed_in": "r²SCAN+U (U = 1.7 eV on Mn)", "starting_structure": "a calculated one from the Alexandria database"}, "ground_state": {"method": "r²SCAN+U", "program": "our DFT code", "energy_above_hull_meV_per_atom": 18, "magnetic_order": "ferromagnetic", "kind_of_order_is_decided_in_this_method": false}, "notes_on_the_results": {"notes": ["The remaining notes are on the crystal's structure and ground state.", "Another structure of this formula, one built by analogy in space group C2/c, lies 6 meV per atom below the crystal.", "The magnetic order is undecided, since the lowest states are too close to rank with confidence."]}, "run_times": {"this_property": ["Our DFT code, r²SCAN+U single point with Bader charges (20 atoms, 96 k-points, spin-polarised): 48 s on 16 vCPUs (Intel Xeon)."]}}